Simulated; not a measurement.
{"formula": "ErMgAg", "space_group": "P-62m", "property": "plasma frequency and Fermi velocity", "method": {"name": "r²SCAN", "program": "Our DFT code and BoltzTraP2 26.3.1", "known_error": "In our tests on 28 metals, its plasma frequencies missed the measured ones by 13% in the median and were mostly too high, most of all in the magnets Fe and FeSn, at 1.7 and 2.6 times the measured."}, "notes": ["BoltzTraP2 interpolated the bands from 528 irreducible k-points. The sums over the Fermi surface are at 300 K, without spin–orbit coupling. The plasma frequency is Drude's, unscreened. All electrons are taken to have one mean free path λ, which isn't calculated. Correlations that make electrons heavier are left out.", "The remaining notes are on the crystal's structure and ground state.", "Er is calculated as trivalent, with its 4f electrons held in the core, so their moment and levels are left out. Its PAW file is pslibrary's, regenerated with an added f projector that was set by agreement with VASP."], "structure": {"cell": {"a": 7.564, "c": 4.136}, "sites": [["Er", "3f", 0.4138, 0, 0], ["Mg", "3g", 0.7546, 0, 0.5], ["Ag", "1a", 0, 0, 0], ["Ag", "2d", "1/3", "2/3", 0.5]], "relaxed_in": "r²SCAN", "starting_structure": "a calculated one from the Materials Project"}, "values": {"plasma_frequency_eV": 4.04, "rms_fermi_velocity_1e5_m_per_s": 4.34, "resistivity_times_mean_free_path_1e-16_ohm_m2": 14.4, "lowest_plasma_frequency_eV": 3.41, "highest_plasma_frequency_eV": 5.07, "resistivity_times_mean_free_path_along_best_axis_1e-16_ohm_m2": 8.69, "resistivity_times_mean_free_path_along_worst_axis_1e-16_ohm_m2": 21.4}, "ground_state": {"method": "r²SCAN", "program": "our DFT code", "energy_above_hull_meV_per_atom": 0, "magnetic_order_without_4f_moments": "none"}, "notes_on_the_results": {"notes": ["The plasma frequency is 3.41 eV in the ab plane and 5.07 along c, with a root mean square of 4.04. On their own k-mesh, these sums have 0.76 states per eV and atom at the Fermi level.", "The resistivity times λ is 21.4 × 10⁻¹⁶ Ω m² in the ab plane and 8.69 along c, with a harmonic mean of 14.4."]}, "run_times": {"this_property": ["Our DFT code, r²SCAN single point with band energies (9 atoms, 270 k-points, bands at 42 k-points): 20 s on 4 vCPUs (AMD EPYC).", "Our DFT code, r²SCAN single point with band energies, 6 runs (9 atoms, 270 k-points): from 13 s (bands at 108 k-points) to 21 s (bands at 320 k-points) on 16 vCPUs (AMD EPYC), summing to 1.7 min.", "BoltzTraP2, band interpolation and Boltzmann transport, 4 runs (9 atoms, 6 bands): from 5 s (42 irreducible k-points) to 9 s (528 irreducible k-points) on 4 vCPUs (AMD EPYC), summing to 28 s.", "Together these used 30 vCPU-minutes."]}}